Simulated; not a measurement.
{"formula": "BaSrCaSeO6", "space_group": "F-43m", "property": "Seebeck coefficient against doping and temperature", "of": {"carriers": "holes"}, "method": {"name": "Boltzmann equation at a constant relaxation time, on r²SCAN's bands with spin–orbit coupling", "program": "The DFT code and BoltzTraP2 26.3.1", "known_error": "In our only tests with gaps over 1 eV in r²SCAN, on three oxides and TiCoSb, whose gaps reach 2.2 eV, it fell short of all 14 measured coefficients, typically by a third."}, "notes": ["BoltzTraP2 interpolated the bands from 57 k-points that symmetry leaves distinct, and misses further points near the edges by about 1 meV.", "Each mass is that of one parabolic band with as many holes and the same conductivity or Seebeck coefficient.", "While one sign of carrier conducts, the coefficient depends on how the relaxation time changes with energy, and not on its length. The second set of values has scattering in proportion to the density of states, which in doped crystals missed measurements by more, nearly always falling short, and sometimes had the wrong sign.", "Doping only moves the Fermi level in the static crystal's bands, which is crude at 10²¹ per cm³. Phonon drag and polarons are left out, and whether the crystal can be so doped or so heated isn't calculated.", "The remaining notes are on the crystal's structure and ground state.", "The gap in r²SCAN is typically 20 to 30% too narrow, by our tests."], "caution": "Some of these results are doubtful; see the notes after them.", "values": {"net_doping_per_cm3": [1e+18, 1e+19, 1e+20, 1e+21], "seebeck_coefficient_microvolt_per_K": {"300 K": [753, 555, 358, 173], "600 K": [825, 627, 428, 232], "900 K": [856, 658, 460, 261]}, "seebeck_coefficient_with_scattering_by_density_of_states_microvolt_per_K": {"300 K": [684, 486, 294, 136], "600 K": [790, 592, 395, 206], "900 K": [833, 635, 437, 241]}, "conductivity_over_relaxation_time_1e18_per_ohm_m_s": {"300 K": [0.011, 0.11, 1.1, 11], "600 K": [0.01, 0.1, 1.0, 10], "900 K": [0.0092, 0.092, 0.92, 9.0]}, "fermi_level_below_the_valence_band_top_eV": {"300 K": [-0.15, -0.09, -0.03, 0.04], "600 K": [-0.37, -0.25, -0.13, 0.0], "900 K": [-0.61, -0.43, -0.25, -0.06]}, "conductivity_mass_in_electron_masses": {"300 K": [2.5, 2.5, 2.5, 2.6], "600 K": [2.7, 2.7, 2.7, 2.8], "900 K": [3.1, 3.1, 3.1, 3.1]}, "seebeck_mass_in_electron_masses": {"300 K": [7.5, 7.5, 7.5, 7.5], "600 K": [6.5, 6.5, 6.5, 6.3], "900 K": [5.5, 5.5, 5.5, 5.3]}, "highest_power_factor_over_relaxation_time_1e10_W_per_m_K2_s": {"300 K": 33, "600 K": 54, "900 K": 61}, "doping_at_that_power_factor_per_cm3": {"300 K": 1e+21, "600 K": 1e+21, "900 K": 1e+21}, "seebeck_coefficient_at_that_power_factor_microvolt_per_K": {"300 K": 173, "600 K": 232, "900 K": 261}, "gap_of_these_bands_eV": 3.27}, "structure": {"cell": {"a": 8.111}, "sites": [["Ba", "4a", 0, 0, 0], ["Sr", "4b", 0.5, 0.5, 0.5], ["Ca", "4c", 0.25, 0.25, 0.25], ["Se", "4d", 0.75, 0.75, 0.75], ["O", "24g", 0.5273, 0.25, 0.25]], "relaxed_in": "r²SCAN", "starting_structure": "a calculated one from the Materials Project"}, "ground_state": {"method": "r²SCAN", "program": "dft", "energy_above_hull_meV_per_atom": 10, "magnetic_order": "none"}, "notes_on_the_results": {"notes": ["The bands have a gap of 3.27 eV, against a gap of 3.28 eV without spin–orbit coupling.", "Within 0.3 eV of their top, the valence bands have maxima at Γ (one valley, shared by 2 bands) and at Γ (one valley, 0.02 eV lower).", "The highest power factor is sought among the dopings of 10¹⁷ to 10²¹ per cm³ that give the coefficient the carriers' own sign, and leave the Fermi level within 0.5 eV of the gap. At 300, 600 and 900 K it is still rising at one of those limits.", "The remaining notes are on the crystal's structure and ground state.", "Learned potentials relaxed some other structures of this formula and put them higher, and DFT didn't calculate them, so one may still be lower."]}, "run_times": {"this_property": ["r²SCAN+SOC single point with band energies, 2 runs (10 atoms, 4×4×4 k-mesh): 18 s (bands at 2 k-points) and 32 s (bands at 20 k-points) on 4 vCPUs (Intel Xeon).", "r²SCAN+SOC single point with band energies (10 atoms, 4×4×4 k-mesh, bands at 59 k-points): 14 s on 16 vCPUs (Intel Xeon).", "BoltzTraP2, band interpolation and Boltzmann transport (10 atoms, 14 bands, 57 irreducible k-points): 6 s on 4 vCPUs (AMD EPYC).", "BoltzTraP2, band interpolation and search for valleys (10 atoms, 14 bands, 57 irreducible k-points): 3 s on 4 vCPUs (AMD EPYC).", "Together these used 7.7 vCPU-minutes."]}}